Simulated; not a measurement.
{"formula": "Mn(SCN)2", "space_group": "C2/m", "property": "orbital make-up of the electronic states", "method": {"name": "r²SCAN+rVV10, with Löwdin's projections of the states", "program": "our DFT code", "known_error": "In our tests on 61 crystals, our DFT code and VASP agreed within 0.05 eV on a centre and 1 point on a share nine times in ten, but another choice of orbitals often changes a share by 10 to 60% of itself, and typically moves a centre by 0.1 eV, or by 0.3 for an early metal's d and 0.7 for a metal's p."}, "notes": ["Our DFT code projects the states on free atoms' orbitals, made orthogonal by Löwdin's method, and our own script averages over energy, so counts and shares are approximate.", "A shell's centre is the mean energy of the middle 80% of its filled states, over all its element's atoms, and its marks are the means around their 10% and 90% points. Its count includes its share of the bonds, so a formally empty shell has one too.", "What a shell has below the lowest energy that is counted, as in the 2s bands of N, O and F, is left out, so its count can be short.", "Energies are from the valence-band top, and states are counted down to −12 eV. A shell may have gaps between its marks, so its centre is a mean and needn't be a level. Weight in a distant band can pull a mark far out, and the centre too.", "The shares of the highest filled and the lowest empty state are means over any states that are degenerate with them. Those within 0.3 eV can differ, since a flatter band nearby can outweigh that state.", "The rest of the states lies in shells that aren't named, such as most elements' outer s, or in no orbital, as between the atoms. Most metals' empty p shells aren't projected on, so their neighbours' counts and shares take in part of that weight.", "The remaining notes are on the crystal's structure and ground state.", "Without a U, the gap in r²SCAN+rVV10 of a compound with moments on an open d shell can be several times too narrow.", "r²SCAN+rVV10 can choose the wrong magnetic order, or give one to a crystal that really has none."], "structure": {"cell": {"a": 10.653, "b": 3.846, "c": 6.11, "beta": 103.22}, "sites": [["Mn", "2a", 0, 0, 0], ["C", "4i", 0.2424, 0, 0.7802], ["N", "4i", 0.1419, 0, 0.8273], ["S", "4i", 0.3829, 0, 0.7162]], "relaxed_in": "r²SCAN+rVV10", "starting_structure": "a calculated one from the Open Quantum Materials Database"}, "values": {"filled_shells": {"Mn 3d": {"electrons_per_atom": 5.2, "centre_eV": -2.46, "lower_mark_eV": -4.8, "upper_mark_eV": -0.5}, "C 2p": {"electrons_per_atom": 2.1, "centre_eV": -5.07, "lower_mark_eV": -6.2, "upper_mark_eV": -3.6}, "N 2p": {"electrons_per_atom": 3.8, "centre_eV": -4.68, "lower_mark_eV": -7.5, "upper_mark_eV": -1.5}, "S 3p": {"electrons_per_atom": 4.3, "centre_eV": -3.4, "lower_mark_eV": -7.1, "upper_mark_eV": -1.0}}, "shares_within_0.3_eV_of_the_valence_band_top_percent": {"Mn 3d": 49, "S 3p": 26, "N 2p": 14, "C 2p": 2, "the rest": 10}, "shares_within_0.3_eV_of_the_conduction_band_bottom_percent": {"Mn 3d": 63, "C 2p": 17, "S 3p": 8, "N 2p": 4, "the rest": 8}, "shares_of_the_highest_filled_state_percent": {"Mn 3d": 48, "S 3p": 28, "N 2p": 13, "C 2p": 2, "the rest": 10}, "shares_of_the_lowest_empty_state_percent": {"Mn 3d": 57, "C 2p": 20, "S 3p": 9, "N 2p": 5, "the rest": 10}}, "ground_state": {"method": "r²SCAN+rVV10", "program": "our DFT code", "energy_above_hull_meV_per_atom": 268, "magnetic_order": "antiferromagnetic"}, "run_times": {"this_property": ["Our DFT code, r²SCAN+rVV10 single point with density of states (14 atoms, 105 k-points, 900-point k-mesh for the density of states, spin-polarised): 32 s on 16 vCPUs (AMD EPYC)."]}}